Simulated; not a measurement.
{"formula": "Mg2BN2Br", "space_group": "C2/c", "property": "spin–orbit splittings at the band edges", "method": {"name": "r²SCAN with spin–orbit coupling", "program": "dft", "known_error": "In our tests on 11 semiconductors with no atom heavier than tellurium, r²SCAN's split-off energies were typically 5% under the measured ones (in Carrier and Wei, arXiv:cond-mat/0403409), while its gaps are usually too narrow, and its spin splittings have had only one test against measurement (Sakano et al., arXiv:1205.3005)."}, "notes": ["The bands, and so the gap, were made self-consistent with spin–orbit coupling, with no atom moved.", "The crystal has an inversion, which with time reversal keeps every level twofold, so no band's spins are split.", "Coordinates of k are in the reciprocal axes of the conventional cell.", "The remaining notes are on the crystal's structure and ground state.", "The gap in r²SCAN is typically 20 to 30% too narrow, by our tests."], "structure": {"cell": {"a": 9.143, "b": 6.618, "c": 6.49, "beta": 109.36}, "sites": [["Mg", "8f", 0.2421, 0.1029, 0.1637], ["B", "4e", 0, 0.8869, 0.25], ["N", "8f", 0.1549, 0.1126, 0.822], ["Br", "4e", 0, 0.3693, 0.25]], "relaxed_in": "r²SCAN", "starting_structure": "a calculated one from the Materials Project"}, "values": {"r²SCAN_gap_without_the_coupling_eV": 3.97, "r²SCAN_gap_with_the_coupling_eV": 3.97, "valence_top_at": "near k = (0.54, 0, 0.15)", "conduction_bottom_at": "Γ", "valence_spin_splitting_meV": 0, "valence_spin_splitting_coefficient_α_eV_Å": 0, "conduction_spin_splitting_meV": 0, "conduction_spin_splitting_coefficient_α_eV_Å": 0}, "ground_state": {"method": "r²SCAN", "program": "dft", "energy_above_hull_meV_per_atom": 6, "magnetic_order": "none"}, "notes_on_the_results": {"notes": ["Without the coupling, neither edge is a threefold level that lies clear of the other bands, so no split-off energy is given."]}, "run_times": {"this_property": ["r²SCAN+SOC single point with band energies (12 atoms, 48 k-points, with a search for the band edges over many further k-points): 9 s on 16 vCPUs (AMD EPYC)."]}}